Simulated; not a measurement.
{"formula": "Pt3CrO8", "space_group": "P6_3mc", "property": "magnetic moments under pressure", "method": {"name": "r²SCAN, from cells of slightly less and more volume with the shape and atoms relaxed, at 0 K", "program": "dft", "known_error": "In our tests of r²SCAN on three strongly magnetic metals, the net moment's fall with pressure was within 12% of the measured one in two of them, but three times too small in YFe₂, and in 29 crystals whose d ln m/d ln V was 1 or more, another meta-GGA found no magnetic order in half, and typically differed by a factor of two in the rest."}, "notes": ["The values leave out spin–orbit coupling.", "The remaining notes are on the crystal's structure and ground state.", "Without a U, r²SCAN can turn an insulating oxide or halide with moments into a metal.", "r²SCAN can give a metal moments that are too large, or that the real one lacks, and can choose the wrong order."], "caution": "The crystal's structure or ground state is in some doubt; see the notes after the results.", "values": {"log_moment_slope_with_log_volume": 1.5, "hydrostatic_bulk_modulus_GPa": 136}, "structure": {"cell": {"a": 6.091, "c": 8.601}, "sites": [["Pt", "6c", 0.1678, 0.8322, 0], ["Cr", "2b", "1/3", "2/3", 0.2881], ["O", "2a", 0, 0, 0.1124], ["O", "2b", "1/3", "2/3", 0.8863], ["O", "6c", 0.1683, 0.8317, 0.3861], ["O", "6c", 0.4754, 0.5246, 0.1339]], "relaxed_in": "r²SCAN", "starting_structure": "a calculated one from the Alexandria database"}, "ground_state": {"method": "r²SCAN", "program": "dft", "energy_above_hull_meV_per_atom": 106, "magnetic_order": "ferromagnetic", "kind_of_order_is_decided_in_this_method": false}, "notes_on_the_results": {"notes": ["With 2% less and more volume (steps of 0.02 in ln V), and the shape and atoms relaxed, in the same magnetic order, the pressure changes by +2.85 and −2.59 GPa, which is a bulk modulus of 136 GPa. Each 1% of volume changes a by 0.18% and c by 0.64%.", "The integral of the spin density's size, which is 0.26 μB per atom, changes by −2.70% when squeezed and by +3.30% when stretched, so d ln m/d ln V is 1.50. The net moment doesn't change.", "The remaining notes are on the crystal's structure and ground state.", "The magnetic order is undecided, since the lowest states are too close to rank with confidence.", "The Cr ions lie on a symmetry axis and, by a rough count from the net moment, may have their d level partly filled, and no run started from a Jahn–Teller distortion that alternates from ion to ion. So r²SCAN could have missed a gap that needs such a distortion, or an order of the orbitals or charges."]}, "run_times": {"this_property": ["r²SCAN relaxation in a fixed cell, 5 runs (24 atoms, 384 k-points, spin-polarised): from 56 s (4 steps) to 88 s (5 steps) on 16 vCPUs (AMD EPYC), summing to 5.9 min."]}}